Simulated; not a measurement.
{"formula": "TeSO4", "space_group": "Cc", "property": "effective masses", "method": {"name": "r²SCAN without spin–orbit coupling or phonons, as the bare bands' conductivity masses, averaged over each edge's carriers at 300 K", "program": "The DFT code and BoltzTraP2 26.3.1", "known_error": "We have no test on bands as narrow as its holes', whose masses depend strongly on the functional, and whose real carriers often hop as small polarons, while in our tests the electrons' masses of 12 semiconductors were 8% off HSE06's."}, "notes": ["A carrier's mass is the harmonic mean over directions.", "The distance to the next band is the least at one k-point, among the states within 0.1 eV of the edge.", "Spin–orbit coupling on its heavy atoms can change the masses markedly.", "Coordinates of k are in the reciprocal axes of the conventional cell.", "The remaining notes are on the crystal's structure and ground state.", "The gap in r²SCAN is typically 20 to 30% too narrow, by our tests.", "With spin–orbit coupling a gap in r²SCAN is usually too narrow, so it needn't be nearer the real one than the gap without."], "structure": {"cell": {"a": 7.761, "b": 12.311, "c": 4.414, "beta": 120.8}, "sites": [["Te", "4a", 0, 0.1126, 0], ["S", "4a", 0.0228, 0.3736, 0.2621], ["O", "4a", -0.0015, 0.2534, 0.3208], ["O", "4a", 0.2083, 0.368, 0.1815], ["O", "4a", 0.3569, 0.0963, 0.401], ["O", "4a", 0.4788, 0.451, 0.8715]], "relaxed_in": "r²SCAN", "starting_structure": "a calculated one from the Alexandria database"}, "values": {"electron_mass_mₑ": 0.99, "electron_masses_by_direction_mₑ": {"at 6° from the normal to the bc plane": 0.54, "at 6° from c": 1.1, "along b": 3.9}, "electron_density_of_states_mass_mₑ": 2.8, "effective_density_of_conduction_states_at_300_K_per_cm3": 1.1e+20, "conduction_bottom_at": "near k = (0.17, 0.25, 0.33)", "distance_to_the_next_conduction_band_eV": 0.03, "hole_mass_mₑ": 3.2, "hole_masses_by_direction_mₑ": {"at 14° from the normal to the ab plane": 1.7, "at 14° from a": 3.4, "along b": 17}, "hole_density_of_states_mass_mₑ": 5.2, "effective_density_of_valence_states_at_300_K_per_cm3": 3e+20, "valence_top_at": "zone-boundary point k = (0.5, 0.5, −0.5)", "distance_to_the_next_valence_band_eV": 0.46}, "ground_state": {"method": "r²SCAN", "program": "dft", "energy_above_hull_meV_per_atom": 90, "magnetic_order": "none"}, "run_times": {"this_property": ["r²SCAN single point with band energies, 5 runs (12 atoms, 54 k-points): from 10 s (bands at 93 k-points) to 18 s (bands at 303 k-points) on 16 vCPUs (AMD EPYC), summing to 76 s.", "r²SCAN single point with band energies (12 atoms, 54 k-points, bands at 1 k-point): 9 s on 4 vCPUs (AMD EPYC).", "BoltzTraP2, band interpolation and Boltzmann transport (12 atoms, 4 bands, 618 irreducible k-points): 7 s on 4 vCPUs (AMD EPYC).", "Together these used 21 vCPU-minutes."]}}